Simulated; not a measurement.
{"title": "Co-reactant's ligand exchange, on AlN(10-10), with one NH₂ on each top Al and one H on each top N: first AlMe₂Cl monomer binds at N–H and loses Me as CH₄; and in this step NH₃ replaces the grafted group's Me with NH₂, releasing CH₄", "sort": "co-reactant's ligand exchange", "process": "Steps of this sort occur in a co-reactant's half-cycle of atomic layer deposition. These molecules and this surface are one of many combinations that were calculated for comparison, and need not be a working process.", "equation": "N–AlMeCl* + NH₃ → N–AlCl(NH₂)* + CH₄", "notation": "A star marks what is bound to the surface. The atoms before a grafted atom count the surface's hydrogens that its ligands have taken, and it may be bonded to more. Me is methyl.", "surface": "AlN(10-10), with one NH₂ on each top Al and one H on each top N, carrying the product of N–H* + AlMe₂Cl → N–AlMeCl* + CH₄. Its Al atom is bonded to one N and one NH₂ of the face's own", "molecules": ["AlMe₂Cl, chlorodimethylaluminium (DMAC)", "NH₃, ammonia", "CH₄, methane"], "series": [{"series": "on several surfaces: first AlMe₂Cl monomer binds at X–H and loses Me as CH₄; and in this step NH₃ replaces the grafted group's Me with NH₂, releasing CH₄", "what_changes": "the surface", "here": "AlN(10-10), with one NH₂ on each top Al and one H on each top N"}, {"series": "on AlN(10-10), with one NH₂ on each top Al and one H on each top N: first a precursor of Al binds at N–H and loses Me as CH₄; and in this step NH₃ replaces the grafted group's Me with NH₂, releasing CH₄", "what_changes": "the rest of the precursor", "here": "AlMe₂Cl monomer"}, {"series": "on AlN(10-10), with one NH₂ on each top Al and one H on each top N: first AlMe₂Cl monomer binds at N–H and loses Me as CH₄; and in this step HY replaces the grafted group's Me with Y, releasing CH₄", "what_changes": "the molecule HY", "here": "NH₃"}, {"series": "on AlN(10-10), with one NH₂ on each top Al and one H on each top N: first AlMe₂Cl monomer binds at N–H and loses Me as CH₄; and in this step NH₃ replaces the grafted group's Me with NH₂, releasing CH₄, with or without a helper, whose own adsorption counts in energies from the gas", "what_changes": "the helping molecule", "here": "none"}], "method": {"slab": "The slab was cut from the bulk crystal, with 4 bilayers and the same ending on its back. That and the lowest 2 bilayers are held. The best arrangements from annealing with the learned potential PET-MAD-S were at most 0.01 eV lower in DFT. The cell has r²SCAN+rVV10's own lattice constants. For this record DFT relaxed all but the 72 held atoms of the slab's 149 (Al₄₉CH₃₈N₆₀Cl), in a periodic cell of 10.56 by 9.95 Å at 118° (0.93 nm²) that is 30 Å high.", "dft": "Plane-wave PAW DFT in our DFT code, with a cutoff of 510 eV (around which the plane waves fade out), the Γ point alone, Gaussian smearing of 0.01 eV and a dipole correction. Each gas is one molecule in a box, at the same cutoff. Structures were converged on r²SCAN+rVV10's own forces, to 0.03 eV/Å unless a doubt says otherwise, by our optimiser, in which a learned potential only chooses the next point. Each energy is then a single point with a search for lower electronic states, magnetic ones included. The values in HSE06-D3(BJ), rev-vdW-DF2, RPBE and ωB97M-V are such single points on r²SCAN+rVV10's structures, and not those methods' own minima or saddles. RPBE has no dispersion term, so can put a state that dispersion binds, as it does a large adsorbed molecule, far too high.", "search": "Paths were searched with the potential PET-MAD (PET-MAD-S 1.6, learned from r²SCAN without spin), with D3(BJ) added. From 4 choices of reacting atoms it relaxed 190 poses with the bonds half made, tried to climb from 10 of them to saddles, and drove the bonds from 20 other starts, and found 12 paths, repeats included. The choices were of these sorts: at the grafted Al, with the molecule's hydrogen going straight to the Me; at the grafted Al, with the molecule's proton passed on by an NH₂ bonded to one Al; at the grafted Al, with the molecule's proton passed on by an NH₂ bonded to two Al. A second learned potential made 131 further searches for saddles and relaxed 200 poses of the adsorbed gas. The path that is given began as the second potential's proposal. 6 of the lowest paths were then tried in DFT. The record gives one that runs downhill from the gas if there is one, and otherwise the lowest, preferring those without side reactions. Each saddle has a negative curvature in DFT, and was followed down on both sides. A lower path, or another reaction altogether, may exist. Any barrier between the gas and the path's start wasn't searched for in DFT.", "zero_point_terms": "They are harmonic, from the vibrations of 18 atoms at and around the reacting bonds, with all the others held. Each is for r²SCAN+rVV10's own states, and needn't suit a method whose value is between others.", "warnings": "The optimiser's points go through the program's interface for dynamics, which can warn of a trajectory's energy whenever the search jumps to an unrelated structure. A real change of electronic state at a given structure shows against its single point, and is then listed as a doubt."}, "known_errors": ["This sort of step missed our check against measurements. Against 4 measured apparent activation energies, of silanes with silica's OH and of water with Al–CH₃, with zero-point terms added, r²SCAN+rVV10 was off by 0.27 eV on average (31% of their mean size), and too low in 2. On the same structures the error was 0.26 eV (30%) in HSE06-D3(BJ), 0.28 eV (33%) in rev-vdW-DF2, 0.48 eV (56%) in RPBE. Of 5 differences over 0.3 eV between those cases, r²SCAN+rVV10 had the right sign in 3, and was off by 0.45 eV (55%) on average. One reference was measured in supercritical CO₂, and one is our slope through two measured rates. No barrier of a metal precursor, or on a nitride, was checked. As a rough test of energies, one molecule's ligand exchanges in r²SCAN+rVV10 released this share of a whole cycle's measured heat, which includes the film's condensation: 72% for Al₂O₃.", "In 97 random steps of this kind, searched with one potential, a second search with twice the tries found a path more than 0.1 eV lower, or one with no barrier, in 16, where barriers averaged 0.9 eV. Three slower ones hadn't ended, and neither search can find a mechanism that wasn't among its routes.", "On our structures, mostly of non-metals, VASP's single points repeated 133 of r²SCAN+rVV10's barriers to 0.008 eV on average (1% of their mean size), and 159 reaction energies to 0.012 eV (1%). A finer k-mesh moved such values by under 0.01 eV on average (under 1%), and by 0.17 eV at most.", "Energies are electronic ones, extrapolated to no smearing, with no zero-point, thermal or entropy terms and no spin–orbit coupling. They hold for this slab and coverage, and the slab's size wasn't varied for this case."], "reacting_bonds": {"site_and_mechanism": "at the grafted Al, with the molecule's proton passed on by an NH₂ bonded to one Al", "bonds_to_form": ["Al144–N150", "H151–N105", "H107–C145"], "bonds_to_break": ["N150–H151", "N105–H107", "Al144–C145"]}, "outcome": "Three saddles were found on the path.", "values": [{"quantity": "barrier", "definition": "The energy of saddle 1 less that of the path's start. It's the path's largest rise from a minimum to a later saddle.", "eV": {"r²SCAN+rVV10": 1.6, "HSE06-D3(BJ)": 1.66, "rev-vdW-DF2": 1.53, "RPBE": 1.48, "ωB97M-V": 1.82}, "agreement": "The slab's 4 methods with dispersion span 0.29 eV, or 18% of r²SCAN+rVV10's value.", "zero_point_term_to_add_eV": {"r²SCAN+rVV10": -0.14}}, {"quantity": "saddle's energy from the gas", "definition": "The energy of saddle 1 less that of the reactants apart. It's negative where the saddle lies below the gas's level.", "eV": {"r²SCAN+rVV10": 1.15, "HSE06-D3(BJ)": 1.21, "rev-vdW-DF2": 1.16, "RPBE": 1.54, "ωB97M-V": 1.39}, "agreement": "The slab's 4 methods with dispersion agree on the sign, and span 0.24 eV, or 21% of r²SCAN+rVV10's value. RPBE, without dispersion, has the same sign as r²SCAN+rVV10.", "zero_point_term_to_add_eV": {"r²SCAN+rVV10": -0.03}}, {"quantity": "reverse barrier", "definition": "The energy of saddle 1 less that of the path's end. It's the largest such rise on the way back from the path's end.", "eV": {"r²SCAN+rVV10": 2.46, "HSE06-D3(BJ)": 2.46, "rev-vdW-DF2": 2.37, "RPBE": 2.44, "ωB97M-V": 2.67}, "agreement": "The slab's 4 methods with dispersion span 0.30 eV, or 12% of r²SCAN+rVV10's value.", "zero_point_term_to_add_eV": {"r²SCAN+rVV10": -0.13}}, {"quantity": "largest rise", "definition": "Each method's own largest rise from one state to a later one, between the reactants and the products, among the states that it calculated. In r²SCAN+rVV10 it's from the path's start to saddle 1.", "eV": {"r²SCAN+rVV10": 1.6, "HSE06-D3(BJ)": 1.66, "rev-vdW-DF2": 1.53, "RPBE": 1.54, "ωB97M-V": 1.82}, "agreement": "The slab's 4 methods with dispersion span 0.29 eV, or 18% of r²SCAN+rVV10's value.", "zero_point_term_to_add_eV": {"r²SCAN+rVV10": -0.14}}, {"quantity": "adsorption energy", "definition": "The energy of the path's start less that of the reactants apart. It's negative where the gas binds, before it reacts. Only places near the reacting sites were searched.", "eV": {"r²SCAN+rVV10": -0.45, "HSE06-D3(BJ)": -0.45, "rev-vdW-DF2": -0.37, "RPBE": 0.06, "ωB97M-V": -0.43}, "agreement": "The slab's 4 methods with dispersion agree on the sign, and span 0.08 eV, or 18% of r²SCAN+rVV10's value. RPBE, without dispersion, has the opposite sign to r²SCAN+rVV10.", "zero_point_term_to_add_eV": {"r²SCAN+rVV10": 0.11}}, {"quantity": "reaction energy", "definition": "The energy of the products apart less that of the reactants apart. It's negative where the step releases energy. The surface after was relaxed from this path's end, and may not be in its lowest form.", "eV": {"r²SCAN+rVV10": -1.08, "HSE06-D3(BJ)": -1.01, "rev-vdW-DF2": -1.01, "RPBE": -1.03, "ωB97M-V": -1.04}, "agreement": "The slab's 4 methods with dispersion agree on the sign, and span 0.07 eV, or 6% of r²SCAN+rVV10's value. RPBE, without dispersion, has the same sign as r²SCAN+rVV10.", "zero_point_term_to_add_eV": {"r²SCAN+rVV10": 0.05}}, {"quantity": "reaction energy to the lowest product found", "definition": "The same equation's energy, to the lowest product of a separate search over sites and conformers, which a learned potential proposed and DFT relaxed. No path to that product was calculated. This case's series take this value. Its route or site, before it relaxed: at the grafted Al, with the molecule's proton passed on by an NH₂ bonded to one Al. In it N105 is bonded to H151, H106 and Al88; Al144 is bonded to N150, N94, N103 and Cl149; N150 is bonded to H153, H152 and Al144; H151 is bonded to N105.", "eV": {"r²SCAN+rVV10": -1.14, "HSE06-D3(BJ)": -1.08, "rev-vdW-DF2": -1.1, "RPBE": -1.05, "ωB97M-V": -1.09}, "agreement": "The slab's 4 methods with dispersion agree on the sign, and span 0.06 eV, or 5% of r²SCAN+rVV10's value. RPBE, without dispersion, has the same sign as r²SCAN+rVV10."}, {"quantity": "reaction energy before anything leaves", "definition": "The energy of the path's end less that of the reactants apart.", "eV": {"r²SCAN+rVV10": -1.31, "HSE06-D3(BJ)": -1.25, "rev-vdW-DF2": -1.21, "RPBE": -0.9, "ωB97M-V": -1.28}, "agreement": "The slab's 4 methods with dispersion agree on the sign, and span 0.10 eV, or 8% of r²SCAN+rVV10's value. RPBE, without dispersion, has the same sign as r²SCAN+rVV10.", "zero_point_term_to_add_eV": {"r²SCAN+rVV10": 0.1}}, {"quantity": "desorption energy of what leaves", "definition": "The energy of the products apart less that of the path's end. It includes the surface's relaxation afterwards, and no barrier to it was searched for.", "eV": {"r²SCAN+rVV10": 0.23, "HSE06-D3(BJ)": 0.24, "rev-vdW-DF2": 0.2, "RPBE": -0.13, "ωB97M-V": 0.24}, "agreement": "The slab's 4 methods with dispersion agree on the sign, and span 0.04 eV, or 17% of r²SCAN+rVV10's value. RPBE, without dispersion, has the opposite sign to r²SCAN+rVV10.", "zero_point_term_to_add_eV": {"r²SCAN+rVV10": -0.05}}], "rate_constants": {"about": "log₁₀ of rates in s⁻¹ over one saddle at one site, by harmonic transition-state theory. Each takes its method's energies, and r²SCAN+rVV10's quantum vibrations of the atoms that the zero-point terms cover, with those under 50 cm⁻¹ raised to that. The spread is that of the methods with dispersion. It isn't the whole error, since tunnelling, other paths, anharmonic motion and the other atoms' entropy are left out. None is given where a barrier is too low for the theory, or from a molecule that the method binds by under 3kT. They haven't been checked against measurements, and aren't rates of growth or etching.", "tables": [{"of": "From the gas over saddle 1. It's for a free site and an ideal gas at 1 Torr, and holds while adsorbed molecules mostly desorb again. None is given where they would mostly fill the site.", "rates": [{"celsius": 100, "log10_per_second": {"r²SCAN+rVV10": -12.4, "HSE06-D3(BJ)": -13.3, "rev-vdW-DF2": -12.6, "RPBE": -17.7, "ωB97M-V": -15.6}, "spread_in_decades": 3.2}, {"celsius": 200, "log10_per_second": {"r²SCAN+rVV10": -9.2, "HSE06-D3(BJ)": -9.9, "rev-vdW-DF2": -9.3, "RPBE": -13.4, "ωB97M-V": -11.8}, "spread_in_decades": 2.6}, {"celsius": 300, "log10_per_second": {"r²SCAN+rVV10": -7.1, "HSE06-D3(BJ)": -7.7, "rev-vdW-DF2": -7.2, "RPBE": -10.6, "ωB97M-V": -9.2}, "spread_in_decades": 2.1}, {"celsius": 400, "log10_per_second": {"r²SCAN+rVV10": -5.6, "HSE06-D3(BJ)": -6.1, "rev-vdW-DF2": -5.7, "RPBE": -8.5, "ωB97M-V": -7.4}, "spread_in_decades": 1.8}]}, {"of": "From the path's start over saddle 1. The molecule can desorb instead, so this doesn't rank gases by how readily they react.", "rates": [{"celsius": 100, "log10_per_second": {"r²SCAN+rVV10": -6.9, "HSE06-D3(BJ)": -7.7, "rev-vdW-DF2": -5.9, "RPBE": null, "ωB97M-V": -9.9}, "spread_in_decades": 4.0}, {"celsius": 200, "log10_per_second": {"r²SCAN+rVV10": -2.7, "HSE06-D3(BJ)": -3.3, "rev-vdW-DF2": -1.9, "RPBE": null, "ωB97M-V": -5.0}, "spread_in_decades": 3.1}, {"celsius": 300, "log10_per_second": {"r²SCAN+rVV10": 0.1, "HSE06-D3(BJ)": -0.4, "rev-vdW-DF2": 0.7, "RPBE": null, "ωB97M-V": -1.9}, "spread_in_decades": 2.6}, {"celsius": 400, "log10_per_second": {"r²SCAN+rVV10": 2.0, "HSE06-D3(BJ)": 1.6, "rev-vdW-DF2": 2.6, "RPBE": null, "ωB97M-V": 0.4}, "spread_in_decades": 2.2}]}, {"of": "Backwards from the path's end over saddle 1. The molecule can desorb instead, so this doesn't rank gases by how readily they react.", "rates": [{"celsius": 100, "log10_per_second": {"r²SCAN+rVV10": -19.2, "HSE06-D3(BJ)": -19.3, "rev-vdW-DF2": -18.0, "RPBE": null, "ωB97M-V": -22.0}, "spread_in_decades": 4.0}, {"celsius": 200, "log10_per_second": {"r²SCAN+rVV10": -12.5, "HSE06-D3(BJ)": -12.6, "rev-vdW-DF2": -11.6, "RPBE": null, "ωB97M-V": -14.8}, "spread_in_decades": 3.2}, {"celsius": 300, "log10_per_second": {"r²SCAN+rVV10": -8.2, "HSE06-D3(BJ)": -8.2, "rev-vdW-DF2": null, "RPBE": null, "ωB97M-V": -10.0}}, {"celsius": 400, "log10_per_second": {"r²SCAN+rVV10": -5.1, "HSE06-D3(BJ)": -5.1, "rev-vdW-DF2": null, "RPBE": null, "ωB97M-V": -6.7}}]}]}, "notes": ["Where two minima follow each other on the path, the saddle between them wasn't located. They can differ in conformation or in bonding."], "states": {"about": "All of these are r²SCAN+rVV10's, unless a key names another method. An atom's number is its place in the cell, and a bonded neighbour is any atom within about 1.3 times the sum of the covalent radii, which at a saddle can be a mere contact. Energies count from the surface before the step, with any arriving gas far away. An imaginary wavenumber is from DFT's curvature along a direction that the optimiser's model gave, so its size is a lower limit. Stiff vibrations are the harmonic ones above 1300 cm⁻¹, of the atoms around the reacting bonds alone. A slab's gap and edges are those of the whole thin slab at its k-points, surface states and underside included, so they aren't the material's own. Where a molecule has no bound empty level, its LUMO is a state of its box. The dipole is the whole cell's, and is positive where its positive end is on top.", "in_order": [{"state": "the surface before the step", "is": "a minimum", "lengths_Å": {"H107–C145": 3.29, "N105–H107": 1.01, "Al144–C145": 1.97}, "bonded_neighbours_Å": {"N105": "H106 1.01, H107 1.01, Al88 1.82", "H107": "N105 1.01", "Al144": "N94 1.91, N103 1.93, C145 1.97, Cl149 2.20", "C145": "H147 1.09, H148 1.09, H146 1.10, Al144 1.97"}, "bader_charges_e": {"N105": -1.55, "H107": 0.37, "Al144": 2.46, "C145": -0.7}, "gap_eV": {"r²SCAN+rVV10": 4.2, "HSE06-D3(BJ)": 4.96}, "band_edges_from_the_vacuum_eV": {"r²SCAN+rVV10": {"highest_filled": -5.78, "lowest_empty": -1.58}, "HSE06-D3(BJ)": {"highest_filled": -6.44, "lowest_empty": -1.48}}, "dipole_e_Å": -0.26}, {"state": "the arriving gas", "is": "a molecule of NH₃", "lengths_Å": {"N150–H151": 1.01}, "stiff_vibrations_per_cm": [1669, 1671, 3472, 3592, 3593], "bonded_neighbours_Å": {"N150": "H152 1.01, H151 1.01, H153 1.01", "H151": "N150 1.01"}, "bader_charges_e": {"N150": -1.05, "H151": 0.35}, "homo_lumo_gap_eV": {"r²SCAN+rVV10": 6.23, "HSE06-D3(BJ)": 6.76}}, {"state": "the path's start", "is": "a minimum", "energy_eV": -0.45, "lengths_Å": {"Al144–N150": 5.15, "H151–N105": 3.37, "H107–C145": 2.95, "N150–H151": 1.01, "N105–H107": 1.01, "Al144–C145": 2.0}, "bonded_neighbours_Å": {"N105": "H106 1.01, H107 1.01, Al88 1.86, Al144 2.14", "H107": "N105 1.01", "Al144": "N94 1.97, N103 2.07, N105 2.14, C145 2.00, Cl149 2.26", "C145": "H147 1.10, H146 1.10, H148 1.10, Al144 2.00", "N150": "H151 1.01, H153 1.02, H152 1.02", "H151": "N150 1.01"}, "bader_charges_e": {"N105": -1.62, "H107": 0.39, "Al144": 2.48, "C145": -0.67, "N150": -1.13, "H151": 0.35, "sum over the atoms from the gas": -0.01}, "gap_eV": {"r²SCAN+rVV10": 4.2, "HSE06-D3(BJ)": 4.96}, "dipole_e_Å": -0.28, "other_bonds_since_the_reactants": "N105–Al144 formed"}, {"state": "saddle 1", "is": "a saddle", "energy_eV": 1.15, "lengths_Å": {"Al144–N150": 5.09, "H151–N105": 3.6, "H107–C145": 1.36, "N150–H151": 1.01, "N105–H107": 1.4, "Al144–C145": 2.29}, "angles_deg": {"H151–N150–Al144": 92, "C145–Al144–N150": 86, "N150–H151–N105": 68, "H107–N105–H151": 109, "N105–H107–C145": 164, "Al144–C145–H107": 51}, "imaginary_wavenumber_per_cm": 1298, "bonded_neighbours_Å": {"N105": "H106 1.01, Al88 1.82, Al144 1.95", "H107": "C145 1.36, Al144 1.78", "Al144": "H107 1.78, N94 1.92, N105 1.95, N103 2.00, Cl149 2.23, C145 2.29", "C145": "H147 1.09, H146 1.09, H148 1.09, H107 1.36, Al144 2.29", "N150": "H151 1.01, H153 1.02, H152 1.02", "H151": "N150 1.01"}, "bader_charges_e": {"N105": -1.82, "H107": 0.3, "Al144": 2.51, "C145": -0.49, "N150": -1.14, "H151": 0.35}, "gap_eV": {"r²SCAN+rVV10": 4.12, "HSE06-D3(BJ)": 4.8}, "dipole_e_Å": -0.14, "other_bonds_since_the_reactants": "N105–Al144 formed"}, {"state": "intermediate 1", "is": "a minimum", "energy_eV": -0.04, "lengths_Å": {"Al144–N150": 5.11, "H151–N105": 3.82, "H107–C145": 1.09, "N150–H151": 1.01, "N105–H107": 3.08, "Al144–C145": 4.04}, "other_bonds_since_the_reactants": "N105–Al144 formed"}, {"state": "intermediate 2", "is": "a minimum", "energy_eV": 0.01, "lengths_Å": {"Al144–N150": 5.14, "H151–N105": 3.22, "H107–C145": 1.09, "N150–H151": 1.02, "N105–H107": 5.17, "Al144–C145": 4.25}, "other_bonds_since_the_reactants": "N105–Al144 formed"}, {"state": "saddle 2", "is": "a saddle", "energy_eV": 0.74, "lengths_Å": {"Al144–N150": 3.72, "H151–N105": 2.42, "H107–C145": 1.09, "N150–H151": 1.02, "N105–H107": 5.32, "Al144–C145": 4.97}, "angles_deg": {"H151–N150–Al144": 44, "C145–Al144–N150": 139, "N150–H151–N105": 96, "H107–N105–H151": 34, "N105–H107–C145": 78, "Al144–C145–H107": 65}, "imaginary_wavenumber_per_cm": 132, "bonded_neighbours_Å": {"N105": "H106 1.01, Al144 1.80, Al88 1.95", "H107": "C145 1.09", "Al144": "N105 1.80, N94 1.87, N103 1.92, Cl149 2.22", "C145": "H148 1.09, H146 1.09, H107 1.09, H147 1.09", "N150": "H151 1.02, H153 1.02, H152 1.02", "H151": "N150 1.02"}, "bader_charges_e": {"N105": -1.9, "H107": 0.0, "Al144": 2.48, "C145": 0.0, "N150": -1.17, "H151": 0.4}, "gap_eV": {"r²SCAN+rVV10": 3.86, "HSE06-D3(BJ)": 4.59}, "dipole_e_Å": 0.08, "other_bonds_since_the_reactants": "N105–Al144 formed"}, {"state": "intermediate 3", "is": "a minimum", "energy_eV": 0.64, "lengths_Å": {"Al144–N150": 3.38, "H151–N105": 2.48, "H107–C145": 1.09, "N150–H151": 1.02, "N105–H107": 4.95, "Al144–C145": 5.17}, "other_bonds_since_the_reactants": "Al88–N150, Al90–N105 and N105–Al144 formed"}, {"state": "saddle 3", "is": "a saddle", "energy_eV": 0.67, "lengths_Å": {"Al144–N150": 3.18, "H151–N105": 2.39, "H107–C145": 1.09, "N150–H151": 1.02, "N105–H107": 5.23, "Al144–C145": 4.99}, "angles_deg": {"H151–N150–Al144": 44, "C145–Al144–N150": 152, "N150–H151–N105": 105, "H107–N105–H151": 31, "N105–H107–C145": 70, "Al144–C145–H107": 70}, "imaginary_wavenumber_per_cm": 95, "bonded_neighbours_Å": {"N105": "H106 1.02, Al144 1.79, Al90 2.32", "H107": "C145 1.09", "Al144": "N105 1.79, N94 1.88, N103 1.92, Cl149 2.23", "C145": "H148 1.09, H146 1.09, H107 1.09, H147 1.09", "N150": "H153 1.02, H151 1.02, H152 1.03, Al88 1.99", "H151": "N150 1.02"}, "bader_charges_e": {"N105": -1.84, "H107": -0.01, "Al144": 2.48, "C145": -0.01, "N150": -1.34, "H151": 0.44}, "gap_eV": {"r²SCAN+rVV10": 3.46, "HSE06-D3(BJ)": 4.18}, "dipole_e_Å": -0.01, "other_bonds_since_the_reactants": "Al88–N150, Al90–N105 and N105–Al144 formed, and Al88–N105 parted"}, {"state": "the path's end", "is": "a minimum", "energy_eV": -1.31, "lengths_Å": {"Al144–N150": 2.17, "H151–N105": 1.01, "H107–C145": 1.09, "N150–H151": 2.72, "N105–H107": 5.63, "Al144–C145": 5.25}, "bonded_neighbours_Å": {"N105": "H151 1.01, H106 1.01, Al144 1.85", "H107": "C145 1.09", "Al144": "N105 1.85, N94 1.95, N103 2.06, N150 2.17, Cl149 2.24", "C145": "H146 1.09, H148 1.09, H107 1.09, H147 1.09", "N150": "H152 1.01, H153 1.02, Al88 1.86, Al144 2.17", "H151": "N105 1.01"}, "bader_charges_e": {"N105": -1.48, "H107": 0.0, "Al144": 2.51, "C145": -0.01, "N150": -1.62, "H151": 0.33}, "gap_eV": {"r²SCAN+rVV10": 4.08, "HSE06-D3(BJ)": 4.85}, "dipole_e_Å": -0.26, "other_bonds_since_the_reactants": "Al88–N150 and N105–Al144 formed, and Al88–N105 parted"}, {"state": "the surface after the step", "is": "a minimum", "lengths_Å": {"Al144–N150": 2.18, "H151–N105": 1.01, "N150–H151": 2.73}, "bonded_neighbours_Å": {"N105": "H151 1.01, H106 1.01, Al144 1.85", "Al144": "N105 1.85, N94 1.95, N103 2.06, N150 2.18, Cl149 2.24", "N150": "H152 1.01, H153 1.02, Al88 1.86, Al144 2.18", "H151": "N105 1.01"}, "bader_charges_e": {"N105": -1.48, "Al144": 2.51, "N150": -1.62, "H151": 0.34}, "gap_eV": {"r²SCAN+rVV10": 4.06, "HSE06-D3(BJ)": 4.84}, "band_edges_from_the_vacuum_eV": {"r²SCAN+rVV10": {"highest_filled": -5.71, "lowest_empty": -1.64}, "HSE06-D3(BJ)": {"highest_filled": -6.38, "lowest_empty": -1.54}}, "dipole_e_Å": -0.29, "other_bonds_since_the_reactants": "Al88–N150 and N105–Al144 formed, and Al88–N105 parted"}, {"state": "the leaving gas", "is": "a molecule of CH₄", "lengths_Å": {"H107–C145": 1.09}, "bonded_neighbours_Å": {"H107": "C145 1.09", "C145": "H148 1.09, H147 1.09, H107 1.09, H146 1.09"}, "bader_charges_e": {"H107": -0.01, "C145": 0.02}, "homo_lumo_gap_eV": {"r²SCAN+rVV10": 9.74, "HSE06-D3(BJ)": 10.18}}]}, "structures": {"about": "Positions in Å of the reacting groups and the atoms that hold them, with the vacuum along +z. The slab is periodic in its plane, so two bonded atoms may be printed a cell apart. The minima and saddles are r²SCAN+rVV10's.", "the path's start": "Al88 2.92 4.42 17.45; Al90 5.70 5.82 17.53; N94 2.04 6.08 17.48; N103 0.97 8.03 19.24; N105 2.99 4.36 19.30; H106 2.42 3.64 19.73; H107 8.60 -4.53 19.72; Al144 2.06 6.28 19.44; C145 8.10 -1.79 20.73; H146 7.67 -1.01 21.36; H147 9.08 -1.43 20.40; H148 8.33 -2.63 21.41; Cl149 0.42 5.34 20.68; N150 3.32 1.38 20.38; H151 3.57 1.71 21.30; H152 2.34 1.64 20.22; H153 3.32 0.36 20.40", "saddle 1": "Al88 2.93 4.43 17.51; Al90 5.70 5.80 17.54; N94 2.02 6.10 17.44; N103 1.06 8.03 19.26; N105 2.94 4.58 19.33; H106 2.99 3.84 20.02; H107 8.11 -3.07 20.02; Al144 1.84 6.19 19.35; C145 8.21 -1.95 20.78; H146 7.44 -1.32 21.24; H147 9.03 -1.33 20.43; H148 8.60 -2.56 21.61; Cl149 0.33 5.45 20.81; N150 3.32 1.42 20.37; H151 3.54 1.65 21.33; H152 2.35 1.72 20.20; H153 3.29 0.41 20.30", "saddle 2": "Al88 3.02 4.51 17.70; Al90 5.64 5.82 17.66; N94 1.95 6.09 17.37; N103 1.12 8.15 19.25; N105 3.50 5.56 19.27; H106 3.90 5.20 20.12; H107 4.40 0.89 21.65; Al144 1.92 6.41 19.20; C145 5.23 1.49 22.03; H146 4.84 2.30 22.64; H147 5.81 1.90 21.20; H148 5.88 0.86 22.64; Cl149 0.59 5.37 20.65; N150 3.08 2.91 19.64; H151 2.51 3.55 20.17; H152 2.63 2.00 19.73; H153 3.98 2.89 20.11", "saddle 3": "Al88 2.92 4.41 17.50; Al90 5.51 5.87 17.86; N94 2.01 6.05 17.46; N103 1.11 8.24 19.24; N105 3.88 6.29 19.46; H106 4.26 6.21 20.40; H107 4.16 1.32 21.05; Al144 2.13 6.60 19.25; C145 4.97 1.90 21.50; H146 4.56 2.71 22.09; H147 5.62 2.30 20.72; H148 5.56 1.24 22.14; Cl149 0.84 5.45 20.67; N150 3.10 3.58 19.29; H151 2.77 4.24 19.99; H152 2.54 2.72 19.41; H153 4.08 3.45 19.53", "the path's end": "Al88 2.92 4.42 17.46; Al90 5.70 5.82 17.52; N94 2.04 6.08 17.48; N103 1.00 8.06 19.26; N105 3.40 7.01 20.42; H106 3.11 7.75 21.04; H107 3.39 1.34 20.55; Al144 2.02 6.28 19.41; C145 4.15 1.72 21.23; H146 3.71 2.49 21.87; H147 4.99 2.15 20.68; H148 4.50 0.90 21.85; Cl149 0.41 5.31 20.64; N150 3.04 4.37 19.31; H151 3.86 6.33 21.01; H152 2.55 3.64 19.82; H153 4.00 4.37 19.66"}, "run_times": ["search for the lowest product with the learned potential PET-MAD and D3(BJ), 2 runs (153 to 154 atoms): 396 to 520 s each on 16 vCPUs (AMD EPYC, Intel Xeon).", "first guesses at the step's saddles with the learned potential PET-MAD and D3(BJ), 2 runs (153 to 154 atoms): 292 to 366 s each on 16 vCPUs (Intel Xeon).", "relaxations with a learned potential, and not DFT, 3 runs (148 to 153 atoms): 37 to 62 s each on one shared H100.", "checks of the proposed structures with the learned potential PET-MAD and D3(BJ), 3 runs (153 to 154 atoms): 39 to 235 s each on 8 vCPUs (Intel Xeon).", "r²SCAN+rVV10 relaxation in our DFT code, with the learned potential PET-MAD choosing the steps, 15 runs (144 to 153 atoms): 26 to 156 s each on 16 vCPUs (AMD EPYC, Intel Xeon).", "r²SCAN+rVV10 single point in our DFT code, with a search for lower electronic states, 23 runs (144 to 153 atoms): 30 to 140 s each on 16 vCPUs (AMD EPYC, Intel Xeon).", "r²SCAN+rVV10 relaxation of a molecule in our DFT code, with the learned potential PET-MAD choosing the steps, 4 runs (4 to 10 atoms): 14 to 25 s each on 8 vCPUs (AMD EPYC, Intel Xeon).", "r²SCAN+rVV10 single point of a molecule in our DFT code, with a search for lower electronic states, 4 runs (4 to 10 atoms): 14 to 29 s each on 8 vCPUs (AMD EPYC).", "search for the step's paths with the learned potential PET-MAD and D3(BJ) (153 atoms): 6,702 s on 16 vCPUs (Intel Xeon).", "searches for saddles and their ends with a learned potential, and not DFT, 3 runs (153 atoms): 14 to 517 s each on one shared H100.", "turning groups about their bonds, with no energies: 3 s on 4 vCPUs (Intel Xeon).", "r²SCAN+rVV10 search for saddles and their ends in our DFT code, with the learned potential PET-MAD choosing the steps (153 atoms): 1,401 s on 16 vCPUs (AMD EPYC).", "rev-vdW-DF2 single point in our DFT code, with a search for lower electronic states, 2 runs (148 to 149 atoms): 40 to 42 s each on 16 vCPUs (AMD EPYC, Intel Xeon).", "RPBE single point in our DFT code, with a search for lower electronic states, 2 runs (148 to 149 atoms): 22 to 25 s each on 16 vCPUs (AMD EPYC).", "HSE06-D3(BJ) single point in our DFT code, with a search for lower electronic states, 2 runs (148 to 149 atoms): 12 to 13 s each on one H200.", "ωB97M-V single point in our DFT code, with a search for lower electronic states, 2 runs (148 to 149 atoms): 24 to 29 s each on one H200.", "rev-vdW-DF2 single point of a molecule in our DFT code, with a search for lower electronic states, 2 runs (4 to 5 atoms): 11 to 14 s each on 8 vCPUs (AMD EPYC).", "RPBE single point of a molecule in our DFT code, with a search for lower electronic states, 2 runs (4 to 5 atoms): 7 to 11 s each on 8 vCPUs (AMD EPYC).", "HSE06-D3(BJ) single point of a molecule in our DFT code, with a search for lower electronic states, 2 runs (4 to 5 atoms): 15 to 17 s each on 8 vCPUs (AMD EPYC).", "ωB97M-V single point of a molecule in our DFT code, with a search for lower electronic states, 2 runs (4 to 5 atoms): 38 to 42 s each on 8 vCPUs (AMD EPYC).", "rev-vdW-DF2 single points on 6 structures in our DFT code, with a search for lower electronic states (153 atoms): 228 s on 16 vCPUs (AMD EPYC).", "RPBE single points on 6 structures in our DFT code, with a search for lower electronic states (153 atoms): 168 s on 16 vCPUs (AMD EPYC).", "HSE06-D3(BJ) single points on 6 structures in our DFT code, with a search for lower electronic states (153 atoms): 88 s on one H200.", "ωB97M-V single points on 6 structures in our DFT code, with a search for lower electronic states (153 atoms): 124 s on one H200.", "r²SCAN+rVV10 force constants by finite differences in our DFT code, 7 runs (148 to 153 atoms): 468 to 852 s each on 16 vCPUs (AMD EPYC).", "r²SCAN+rVV10 force constants by finite differences in our DFT code, 2 runs (4 to 5 atoms): 47 to 75 s each on 8 vCPUs (AMD EPYC)."]}